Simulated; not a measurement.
{"formula": "Ba2La2Cu2Fe2O11", "space_group": "P4mm", "property": "relaxed structure and formation energy", "method": {"name": "r²SCAN+U (U = 3 eV on Cu and 2.5 eV on Fe)", "program": "dft", "known_error": "On oxides, oxysalts and halides of mono- and divalent Cu in our tests, each left out of the fit of its elements' energies, it missed measured formation enthalpies by 0.02 eV per atom on average. Its competing phases and elements may have used any of our builds. Put on one zero, their energies agreed within 0.13 meV per atom in nine of ten, but about one magnetic run in fifty ended in another state."}, "notes": ["A learned potential took the relaxation's first steps, and DFT finished it. No distortion of lower symmetry was looked for, except any that an order of spins or orbitals brings, so the crystal may be unstable against one.", "The hull is built from a list of measured and predicted phases of these elements, in the same method. Most of those were relaxed by a learned potential and then loosely by DFT, which in a few left the potential's cell as it was.", "The energies of the metals with a U, and of O₂, F₂ and Cl₂, each have a shift that is fitted to measured formation enthalpies.", "The states at the Fermi level are averaged over about 0.1 eV.", "A label such as Cu1 counts that element's sites, in the structure's order.", "The formation energy is relative to bcc Ba, double hcp La, Cu's fitted energy, Fe's fitted energy and O₂'s fitted energy.", "Our list of phases has no other structure of this formula, so none was compared.", "The relaxed crystal is itself among the listed phases, one from the Materials Project.", "r²SCAN+U can choose the wrong magnetic order, or give one to a crystal that really has none."], "caution": "Some of these results are doubtful; see the notes after them.", "values": {"formation_energy_eV_per_atom": -2.271, "energy_above_hull_meV_per_atom": 77, "band_gap_eV": 0.0, "states_at_fermi_level_per_eV_per_atom": 0.08, "unenhanced_sommerfeld_coefficient_mJ_per_K2_per_mol_of_atoms": 0.18, "density_g_per_cm3": 6.6, "volume_Å3_per_atom": 12.8, "magnetic_order": "ferrimagnetic", "kind_of_order_is_decided_in_this_method": true, "net_moment_μB_per_formula_unit": 6.0, "dimensions_of_bonding": 3, "is_polar": true, "nearest_neighbours_Å": {"Fe–O": 1.77, "Cu–O": 1.91, "La–O": 2.65, "Ba–O": 2.79}, "neighbours": {"Ba": "10 O (2 at 2.79, 4 at 2.80 and 4 at 2.87 Å)", "La": "12 O (4 at 2.65, 4 at 2.79 and 4 at 2.80 Å) [LaO₁₂ cuboctahedron]", "Cu1": "6 O (1 at 1.94, 1 at 1.95 and 4 at 2.10 Å) [CuO₆ octahedron]", "Cu2": "5 O (1 at 1.91 and 4 at 1.95 Å) [CuO₅ square pyramid]", "Fe1": "6 O (1 at 1.93, 4 at 2.00 and 1 at 2.02 Å) [FeO₆ octahedron, angles 86 to 94°]", "Fe2": "5 O (1 at 1.77 and 4 at 1.85 Å) [FeO₅ square pyramid]", "O1": "1 Fe at 1.93 Å, 1 Cu at 1.95 Å (Fe–O–Cu 180°) and 4 Ba at 2.79 Å", "O2": "1 Cu at 1.94 Å, 1 Fe at 2.02 Å (Cu–O–Fe 180°) and 4 La at 2.79 Å", "O3": "1 Fe at 1.77 Å, 1 Cu at 1.91 Å (Fe–O–Cu 180°) and 4 La at 2.79 Å", "O4 and O5": "1 Cu at 1.95 to 2.10 Å, 1 Fe at 1.85 to 2.00 Å (Cu–O–Fe 174 to 177°), 2 La at 2.65 to 2.80 Å and 2 Ba at 2.80 to 2.87 Å"}, "shortest_distances_of_other_pairs_Å": {"La–Cu": 3.34, "La–Fe": 3.34, "Ba–Cu": 3.39, "Ba–Fe": 3.4, "Cu–Fe": 3.69, "Ba–La": 3.86, "Ba–Ba": 3.94, "La–La": 3.94}, "lowest_mixture_of_other_formulas": [{"formula": "BaLa2Fe2O7", "space_group": "I4/mmm", "share_of_atoms": 0.632, "formation_energy_eV_per_atom": -2.886, "structure_is_from": "the Materials Project"}, {"formula": "BaCu2O4", "space_group": "Cmmm", "share_of_atoms": 0.368, "formation_energy_eV_per_atom": -1.426, "structure_is_from": "our own calculations"}], "energy_above_that_mixture_meV_per_atom": 77}, "structure": {"cell": {"a": 5.572, "c": 7.833}, "sites": [["Ba", "2c", 0.5, 0, 0], ["La", "2c", 0.5, 0, 0.4923], ["Cu", "1a", 0, 0, 0.754], ["Cu", "1b", 0.5, 0.5, 0.2571], ["Fe", "1a", 0, 0, 0.2489], ["Fe", "1b", 0.5, 0.5, 0.7278], ["O", "1a", 0, 0, 0.0028], ["O", "1a", 0, 0, 0.5066], ["O", "1b", 0.5, 0.5, 0.5015], ["O", "4d", 0.2529, 0.2529, 0.266], ["O", "4d", 0.266, 0.266, 0.7467]], "relaxed_in": "r²SCAN+U (U = 3 eV on Cu and 2.5 eV on Fe)", "before_relaxation": {"source": "a calculated one from the Alexandria database", "space_group": "P4mm", "cell": {"a": 5.61, "c": 7.934}, "sites": [["Ba", "2c", 0.5, 0, 0], ["La", "2c", 0.5, 0, 0.4967], ["Cu", "1a", 0, 0, 0.7544], ["Cu", "1b", 0.5, 0.5, 0.2591], ["Fe", "1a", 0, 0, 0.251], ["Fe", "1b", 0.5, 0.5, 0.7293], ["O", "1a", 0, 0, 0.0064], ["O", "1a", 0, 0, 0.503], ["O", "1b", 0.5, 0.5, 0.5014], ["O", "4d", 0.2542, 0.2542, 0.267], ["O", "4d", 0.2595, 0.2595, 0.7448]]}}, "notes_on_the_results": {"notes": ["Through its 10 O, Ba shares faces with 4 Ba, 2 La, 2 Cu and 2 Fe, edges with 2 Cu and 2 Fe, and corners with 2 Ba and 8 La. Through its 12 O, La shares faces with 2 Ba, 4 La, 4 Cu and 4 Fe, and corners with 8 Ba and 4 La. Through its 6 O, Cu1 shares faces with 4 Ba and 4 La, and corners with 6 Fe. Through its 5 O, Cu2 shares faces with 4 La, edges with 4 Ba, and corners with 5 Fe. Through its 6 O, Fe1 shares faces with 4 Ba and 4 La, and corners with 6 Cu. Through its 5 O, Fe2 shares faces with 4 La, edges with 4 Ba, and corners with 5 Cu.", "The Cu and Fe ions lie on a symmetry axis and, by a rough count from the net moment, may have their d level partly filled, and no run started from a Jahn–Teller distortion that alternates from ion to ion. So r²SCAN+U could have missed a gap that needs such a distortion, or an order of the orbitals or charges.", "Occupations of the d shells' natural orbitals, out of 1 for each spin, with U = 3 eV on Cu and 2.5 eV on Fe: Cu1, majority 1.00, 0.99 × 3, 0.98 and minority 1.00 × 3, 0.83, 0.47; Cu2, majority 1.00 × 2, 0.99, 0.98, 0.97 and minority 1.00 × 3, 0.81, 0.54; Fe1, majority 1.00 × 3, 0.96 × 2 and minority 0.29, 0.28, 0.12 × 2, 0.11; Fe2, majority 1.00 × 3, 0.88, 0.77 and minority 0.39, 0.34, 0.20 × 2, 0.18.", "The electrons with a U may settle in several states, and this is the lowest that a search found in this cell.", "Its electrons could fill whole bands, but these overlap the next by at least 0.98 eV.", "The crystal comes out as a metal with its U, which suits insulators: a U favours moments, and an order of charges or orbitals that would open a gap can be missed."]}, "run_times": {"relaxation_and_ground_state": ["The learned potential PET-OMat, first guess at the structure, which DFT may not use (19 atoms): 10 s on 4 vCPUs (Intel Xeon).", "r²SCAN+U single point, 22 runs (19 atoms, spin-polarised): from 19 s (36 k-points, light settings) to 44 s (144 k-points, light settings) on 4 vCPUs (AMD EPYC), summing to 11 min.", "r²SCAN+U single point, 28 runs (spin-polarised): from 18 s (19 atoms, 180 k-points, light settings) to 61 s (38 atoms, 196 k-points) on 16 vCPUs (AMD EPYC), summing to 14 min.", "r²SCAN+U search for the lowest filling of the orbitals, 2 runs (19 atoms, 18 k-points, spin-polarised, light settings): 24 to 99 s each on 4 vCPUs (AMD EPYC).", "r²SCAN+U relaxation, 4 runs (spin-polarised): from 38 s (19 atoms, 150 k-points, 7 steps) to 80 s (19 atoms, 392 k-points, 8 steps) on 16 vCPUs (AMD EPYC), summing to 3.6 min.", "r²SCAN+U single point, 2 runs (19 atoms): 47 s (108 k-points, light settings) and 57 s (36 k-points, spin-polarised) on 4 vCPUs (AMD EPYC).", "r²SCAN+U single point with band energies, 2 runs (19 atoms, 392 k-points, spin-polarised): 16 s (bands at 7 k-points) and 48 s (bands at 100 k-points) on 16 vCPUs (AMD EPYC).", "Together these used 6.1 vCPU-hours."]}}